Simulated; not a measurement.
{"formula": "Rb3Pa3TiS8", "space_group": "R-3m", "property": "magnetic ground state among collinear orders", "method": {"name": "r²SCAN+rVV10", "program": "dft", "known_error": "On compounds of Ce, Yb and the actinides in our tests, it told rightly whether a magnet has a net moment or is an antiferromagnet in 29 of 41, and gave moments to 30 of 43 that have no magnetic order. Its competing phases and elements may have used any of our builds. Put on one zero, their energies agreed within 0.13 meV per atom in nine of ten, but about one magnetic run in fifty ended in another state."}, "notes": ["The moments are spins alone, and a site's is that within a sphere whose radius is about 0.4 of its atom's shortest bond.", "The values with spin–orbit coupling rest on a further run, with no atom moved and the spins started along c. All the others leave it out.", "Few compounds of Pa have been made, so a missing competing phase is likelier than usual.", "A partly filled 5f shell has several states in r²SCAN, and a calculation can end in one that is up to 0.1 eV per atom above the lowest, with another gap and another ranking of the magnetic orders.", "The moments on protactinium are the spins alone, without the orbital moment, which opposes the spin and is usually as large or larger. The real moments on protactinium, and their order, may be quite different, or they may vanish.", "r²SCAN puts the filled 5f levels of protactinium too high and the empty ones too low, so the real gap may be much wider than r²SCAN's.", "The ground state's two gaps alone don't show whether spin–orbit coupling has inverted the bands."], "caution": "Some of these results are doubtful; see the notes after them.", "values": {"magnetic_order": "antiferromagnetic", "kind_of_order_is_decided_in_this_method": false, "net_moment_μB_per_formula_unit": 0.0, "site_moments_μB": {"Pa": [1.05, -1.05], "Ti": [1.25, -1.25]}, "with_spin_orbit": {"sizes_of_spin_moments_μB": {"Pa": 0.96, "Ti": 1.25}}, "without_it_on_the_same_k_points": {"sizes_of_spin_moments_μB": {"Pa": 1.05, "Ti": 1.25}}, "list_of_orders": [{"order": "the ground state's order (spins opposed in none of the Pa–Pa pairs at 3.93 Å, none of the Pa–Ti pairs at 3.93 Å and all of the Pa–Pa pairs at 8.16 Å)", "energy_meV_per_magnetic_atom": -0.6}, {"order": "parallel spins", "energy_meV_per_magnetic_atom": 0}, {"order": "spins opposed in 1/3 of the Pa–Pa pairs at 3.93 Å, 1/3 of the Pa–Ti pairs at 3.93 Å and 1/3 of the Pa–Pa pairs at 8.16 Å", "energy_meV_per_magnetic_atom": 43}, {"order": "Pa opposed to Ti (spins opposed in none of the Pa–Pa pairs at 3.93 Å, all of the Pa–Ti pairs at 3.93 Å and none of the Pa–Pa pairs at 8.16 Å)", "energy_meV_per_magnetic_atom": 54}]}, "structure": {"cell": {"a": 7.867, "c": 23.523}, "sites": [["Rb", "9d", 0.5, 0, 0.5], ["Pa", "9e", 0.5, 0, 0], ["Ti", "3a", 0, 0, 0], ["S", "6c", 0, 0, 0.2659], ["S", "18h", 0.1598, 0.8402, 0.0622]], "relaxed_in": "r²SCAN+rVV10", "starting_structure": "a calculated one from the Alexandria database"}, "ground_state": {"method": "r²SCAN+rVV10", "program": "dft", "energy_above_hull_meV_per_atom": 78}, "notes_on_the_results": {"notes": ["By their coarse meshes of k-points, the list's energies can be several meV off.", "The magnetic order is undecided, since the lowest states are too close to rank with confidence. One of them has a net moment of 6.0 μB per formula unit, and the values are for another. Spins are parallel out to 7.87 Å, and opposed in all of the Pa–Pa pairs at 8.16 Å and in all of the Pa–Ti pairs at 8.16 Å. The spins form alternating (001) layers, 7.8 Å apart.", "This is the lowest state found from ten collinear starts. The list's distances and energies, per Pa or Ti atom, are from rougher runs with fewer k-points, on the structure relaxed from parallel spins. With the full k-points, and relaxed only where that promised a gain, this state lies 0.6 meV per Pa or Ti atom below parallel spins. Relaxing this order promised next to no gain, so its structure is the one to which the parallel start relaxed. The list leaves out further states, from +43 up.", "The Ti ions lie on a symmetry axis and, by a rough count from the net moment, may have their d level partly filled, and no run started from a Jahn–Teller distortion that alternates from ion to ion. So r²SCAN+rVV10 could have missed a gap that needs such a distortion, or an order of the orbitals or charges."]}}